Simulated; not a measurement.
{"formula": "CoCl2·H2O", "space_group": "Pna2_1", "property": "surface energy and band edges", "of": {"face": "(0 1 0)", "terminations": ["Cl, with Cl at 0.43 Å and Co at 1.20 Å beneath it as cut", "H, with O at 0.12 Å beneath it as cut"]}, "method": {"name": "r²SCAN+U+rVV10 (U = 2.3 eV on Co) on a slab, with HSE06 for the band edges that are marked so", "program": "dft", "known_error": "Magnets with a gap are untested, and on ten faces of other crystals ionisation energies were on average 0.8 eV too low in r²SCAN and 0.4 eV off in HSE06, and up to 1.7 and 1.1 too low. No slab in those tests had a U."}, "notes": ["The slab was started in the crystal's magnetic order, and no other was tried at the face.", "The band edges are the crystal's own, and leave out the face's states in the gap, which either side may hold.", "Layers, chains or molecules can stay where the learned potential left them, with forces under the limit, so the outer atoms' moves are unsure.", "The moments are sizes, for each element's outermost atoms, however deep those lie. Each is within a sphere whose radius is about 0.4 of its atom's shortest bond, so a change in that bond at the face changes the value by that alone.", "The cut breaks 3.3 Co–O (2.00 Å) bonds per nm², besides 6.5 H–Cl (2.21 Å) contacts, for the two new faces together.", "The slab's two sides differ, so its energy and stress are their means, and any pair of numbers is in the order of the terminations.", "The slab is bare and stoichiometric. A learned potential (PET-OMat) chose its cut and starting positions, from which r²SCAN+U+rVV10 relaxed it, with its middle held. A reconstruction may have been missed.", "The remaining notes are on the crystal's structure and ground state.", "In our tests on five chlorides and bromides, the gap in r²SCAN with a U was up to 1.5 eV too narrow.", "r²SCAN+U+rVV10 can choose the wrong magnetic order, or give one to a crystal that really has none.", "With a U, an order of the d orbitals can distort a crystal far more than it really does."], "caution": "Some of these results are doubtful; see the notes after them.", "structure": {"cell": {"a": 8.766, "b": 11.14, "c": 3.503}, "sites": [["Co", "4a", 0.179, 0.0206, 0], ["O", "4a", 0.1646, 0.6513, 0.4928], ["H", "4a", 0.0549, 0.6402, 0.5158], ["H", "4a", 0.1899, 0.7362, 0.5119], ["Cl", "4a", 0.0316, 0.1281, 0.4977], ["Cl", "4a", 0.1892, 0.4101, 0.0025]], "relaxed_in": "r²SCAN+U+rVV10 (U = 2.3 eV on Co)", "starting_structure": "a measured one from the Crystallography Open Database", "slab": {"atoms": 48, "thickness_A": 22.3, "surface_cell": {"a": 3.5, "b": 8.77, "gamma": 90.0}}}, "values": {"mean_surface_energy_J_per_m2": 0.44, "ionisation_energy_eV": [7.96, 7.75], "electron_affinity_eV": [4.76, 4.55], "ionisation_energy_hse06_eV": [8.47, 8.27], "electron_affinity_hse06_eV": [4.16, 3.96], "filled_surface_states_above_valence_top_eV": 0.61, "empty_surface_states_below_conduction_bottom_eV": 0.23, "mean_tensile_surface_stress_averaged_over_directions_N_per_m": 0.2, "outer_atoms_move_out_from_slab_middle_A": [{"Cl": 0.0}, {"H": 0.4}], "moment_within_spheres_of_topmost_atoms_μB": [{"Co": 2.65}, {"Co": 2.58}], "their_moment_within_spheres_in_the_crystal_μB": [{"Co": 2.55}, {"Co": 2.55}]}, "ground_state": {"method": "r²SCAN+U+rVV10", "program": "dft", "energy_above_hull_meV_per_atom": 0, "magnetic_order": "antiferromagnetic"}, "notes_on_the_results": {"notes": ["Relaxing moves H atoms by up to 1.1 Å, so the values are of a face that has rearranged, and may no longer end as it was cut.", "In HSE06 the crystal and the slab may have their open shells in different states, so its band edges are less sure.", "In the slab's middle, the orbitals that have a U started from the crystal's own filling. Near its faces they went on from a thinner slab's, which had started from that too. The free atoms were slightly shaken. Some or all of the outer Co ions ended in another filling than the crystal's. The outer ions' other fillings weren't searched, and one may lie lower.", "Another cut of this face gives 0.21 J/m².", "The remaining notes are on the crystal's structure and ground state.", "The crystal's relaxation began in space group Pnma with 24 atoms in the primitive cell, and didn't keep that symmetry."]}, "run_times": {"this_property": ["The learned potential PET-OMat, first guess at the structure, which DFT may not use (24 atoms): 9 s on 4 vCPUs (Intel Xeon).", "The learned potential PET-OMat, screening and relaxations of candidate slabs, 3 runs (at most 96 atoms): from 2.9 min (1 face) to 8.1 min (13 faces) on 16 vCPUs, summing to 17 min.", "r²SCAN+U+rVV10 single point, 15 runs (spin-polarised): from 12 s (24 atoms, 18 k-points, cell with vacuum) to 4.6 min (72 atoms, 12 k-points, cell with vacuum) on 16 vCPUs, summing to 16 min.", "r²SCAN+U+rVV10 relaxation in a fixed cell, 10 runs (spin-polarised): from 57 s (48 atoms, 10 k-points, cell with vacuum, 7 steps) to 17 min (72 atoms, 10 k-points, cell with vacuum, 15 steps) on 16 vCPUs, summing to 51 min.", "r²SCAN+U+rVV10 single point with band energies, 5 runs (spin-polarised): from 12 s (24 atoms, 24 k-points, bands at 1 k-point) to 7.0 min (72 atoms, 12 k-points, bands at 29 k-points, cell with vacuum) on 16 vCPUs (Intel Xeon), summing to 15 min.", "HSE06 single point with band energies (24 atoms, 24 k-points, bands at 2 k-points, spin-polarised): 2.5 min on 16 vCPUs (Intel Xeon).", "HSE06 single point, 3 runs (spin-polarised, cell with vacuum): from 3.2 min (24 atoms, 8 k-points) to 9.2 min (48 atoms, 4 k-points) on 16 vCPUs (Intel Xeon), summing to 16 min.", "Together these used 31 vCPU-hours.", "These runs were for 4 cuts of its faces together."]}}